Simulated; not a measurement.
{"formula": "Y4BiP2", "space_group": "Cmcm", "property": "Bader charges", "method": {"name": "r²SCAN+rVV10, with Bader's analysis of the density", "program": "our DFT code", "known_error": "In our tests on over 100 crystals, our DFT code's and VASP's mean charges of an element differed by 0.01 e in the median, and by about 0.3 e at most, in perchlorates, where our DFT code's match a calculation with all the electrons."}, "notes": ["Sites are numbered by element in the order of the structure's list, and are given only where an element's atoms differ by 0.05 e or more.", "A Bader charge is not an oxidation state: in a salt it's usually smaller, and in an alloy it also counts how the atoms share the space.", "Our own script averages the atoms' charges, and gives any maximum of the density on a bond between two like atoms of a non-metal or metalloid to those atoms.", "Electrons between the atoms, as in an electride, count as an atom's unless the density has a maximum there.", "The values leave out spin–orbit coupling."], "caution": "The crystal's structure or ground state is in some doubt; see the notes after the results.", "values": {"mean_charges_e": {"Y": 1.55, "Bi": -1.9, "P": -2.14}, "charges_of_unlike_sites_e": {"Y1": 1.73, "Y2": 1.5, "Y3": 1.47}, "mean_basin_volumes_Å3": {"Y": 18.5, "Bi": 45.5, "P": 32.1}}, "structure": {"cell": {"a": 4.109, "b": 13.203, "c": 13.525}, "sites": [["Y", "4a", 0, 0, 0], ["Y", "4c", 0, 0.4338, 0.25], ["Y", "8f", 0, 0.2633, 0.6149], ["Bi", "4c", 0, 0.109, 0.25], ["P", "8f", 0, 0.3667, 0.059]], "relaxed_in": "r²SCAN+rVV10", "starting_structure": "a calculated one from the Alexandria database"}, "ground_state": {"method": "r²SCAN+rVV10", "program": "our DFT code", "energy_above_hull_meV_per_atom": 14, "magnetic_order": "ferromagnetic", "kind_of_order_is_decided_in_this_method": false}, "notes_on_the_results": {"notes": ["The remaining notes are on the crystal's structure and ground state.", "The magnetic order is undecided, since the lowest states are too close to rank with confidence. DFT often gives a metal weak moments that the real one lacks, so this one's may not be real."]}, "run_times": {"this_property": ["Our DFT code, r²SCAN+rVV10 single point with Bader charges, 2 runs (14 atoms, 240 k-points, spin-polarised): 80 to 81 s each on 16 vCPUs (AMD EPYC)."]}}